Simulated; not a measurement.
{"formula": "Y3HfZr2N6", "space_group": "C2/m", "property": "orbital make-up of the electronic states", "method": {"name": "r²SCAN, with Löwdin's projections of the states", "program": "our DFT code", "known_error": "In our tests on 61 crystals, our DFT code and VASP agreed within 0.05 eV on a centre and 1 point on a share nine times in ten, but another choice of orbitals often changes a share by 10 to 60% of itself, and typically moves a centre by 0.1 eV, or by 0.3 for an early metal's d and 0.7 for a metal's p."}, "notes": ["Our DFT code projects the states on free atoms' orbitals, made orthogonal by Löwdin's method, and our own script averages over energy, so counts and shares are approximate.", "A shell's centre is the mean energy of the middle 80% of its filled states, over all its element's atoms, and its marks are the means around their 10% and 90% points. Its count includes its share of the bonds, so a formally empty shell has one too.", "What a shell has below the lowest energy that is counted, as in the 2s bands of N, O and F, is left out, so its count can be short.", "Energies are from the Fermi level, and states are counted down to −12 eV. A shell may have gaps between its marks, so its centre is a mean and needn't be a level. Weight in a distant band can pull a mark far out, and the centre too.", "Densities of states are of both spins, and are converged to about 5%, except beside narrow peaks and in dips. Those at the Fermi level are averaged over about 0.1 eV, so beside a steep edge they take in its tail.", "The rest of the states lies in shells that aren't named, such as most elements' outer s, or in no orbital, as between the atoms. Most metals' empty p shells aren't projected on, so their neighbours' counts and shares take in part of that weight.", "The d shell of Y is wide enough to take in part of the neighbours' states, so its weight in the filled states and at the Fermi level can be too high.", "These states are calculated without spin–orbit coupling, which would split Hf 5d."], "values": {"filled_shells": {"Y 4d": {"electrons_per_atom": 1.6, "centre_eV": -3.93, "lower_mark_eV": -6.0, "upper_mark_eV": -0.6}, "Hf 5d": {"electrons_per_atom": 2.1, "centre_eV": -4.54, "lower_mark_eV": -6.1, "upper_mark_eV": -1.2}, "Zr 4d": {"electrons_per_atom": 2.3, "centre_eV": -4.2, "lower_mark_eV": -6.1, "upper_mark_eV": -0.6}, "N 2p": {"electrons_per_atom": 4.1, "centre_eV": -4.53, "lower_mark_eV": -6.0, "upper_mark_eV": -3.3}}, "states_at_the_fermi_level_per_eV_per_atom": 0.23, "mean_states_per_eV_per_atom_in_ranges_from_the_fermi_level": {"−1.5 to 0 eV": 0.15, "−0.3 to 0 eV": 0.22, "0 to 0.3 eV": 0.25, "0 to 1.5 eV": 0.31}, "shares_at_the_fermi_level_percent": {"Zr 4d": 37, "Y 4d": 32, "N 2p": 17, "Hf 5d": 11, "the rest": 3}, "states_at_the_fermi_level_per_eV_per_atom_of_its_element": {"Y 4d": 0.3, "Hf 5d": 0.31, "Zr 4d": 0.51, "N 2p": 0.082}}, "structure": {"cell": {"a": 5.745, "b": 9.95, "c": 5.807, "beta": 109.26}, "sites": [["Y", "2a", 0, 0, 0], ["Y", "4g", 0, 0.3329, 0], ["Hf", "2d", 0, 0.5, 0.5], ["Zr", "4h", 0, 0.1664, 0.5], ["N", "4i", 0.2474, 0, 0.7293], ["N", "8j", 0.2409, 0.3355, 0.7291]], "relaxed_in": "r²SCAN", "starting_structure": "a calculated one from the Alexandria database"}, "ground_state": {"method": "r²SCAN", "program": "our DFT code", "energy_above_hull_meV_per_atom": 0, "magnetic_order": "none"}, "notes_on_the_results": {"notes": ["Within 1.5 eV of the Fermi level the density of states, per eV and atom and averaged over about 0.1 eV, is highest (0.39) at +1.40 eV. Within 1.5 eV of the Fermi level it is lowest (0.073) at the lower end of that range."]}, "run_times": {"this_property": ["Our DFT code, r²SCAN single point with density of states (12 atoms, 448 k-points, 2,352-point k-mesh for the density of states): 48 s on 16 vCPUs (AMD EPYC)."]}}